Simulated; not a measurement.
{"formula": "LiLaMg2Ge2", "space_group": "P-3m1", "property": "optical response and colour of a metal", "method": {"name": "r²SCAN", "program": "dft", "known_error": "In our tests on 21 metals, its reflectance near 633 nm missed the measured one by 4 percentage points in the median, but by 19 to 28 in copper, TiN and AuAl₂, and in an earlier test by 38 in VN."}, "notes": ["The spectrum is that of independent particles, without local fields or spin–orbit coupling. The free electrons' damping isn't calculated, but taken as 0.1 eV. The transitions between bands are smeared by 0.1 eV, and their lifetimes, which would smooth peaks and dips, are left out.", "A reflectance is a flat surface's at normal incidence, and the colour is that of its mirror reflection in daylight. They and ε are means over polarisations. The film is free-standing and has that mean ε, and the sunlight is AM1.5G. The sphere is far smaller than the wavelength, and a value for a range is a mean over photon energy.", "r²SCAN misplaces the f levels of La, so the transitions from or to them are unreliable."], "caution": "Some of these results are doubtful; see the notes after them.", "values": {"unscreened_plasma_energy_of_free_electrons_eV": null, "polarisation_of_plasmon_and_onset": "none, as they are those of the mean ε", "lowest_plasmon_eV": null, "interband_onset_eV": null, "reflectance_percent": {"450 nm": 46, "550 nm": 48, "633 nm": 46, "650 nm": 46}, "permittivity_at_633_nm": {"ε1": 12, "ε2": 18}, "interband_ε2": {"0.5 eV": 8.0, "0.75 eV": 14, "1 eV": 16, "1.25 eV": 16, "1.5 eV": 20, "2 eV": 18, "3 eV": 16, "5 eV": 10}, "colour_CIELAB": {"L*": 75, "a*": -1, "b*": 2, "C*": 2}, "sunlight_absorbed_by_an_opaque_piece_percent": 52, "daylight_through_a_10_nm_film_percent": 24, "width_of_hyperbolic_range_eV": 0.0, "absorption_of_a_small_sphere_in_water_um2_per_um3": {"400 to 700 nm": 11, "700 to 1350 nm": 3.5}, "mean_interband_ε2_from_800_to_2500_nm": 15}, "structure": {"cell": {"a": 4.528, "c": 7.278}, "sites": [["Li", "1a", 0, 0, 0], ["La", "1b", 0, 0, 0.5], ["Mg", "2d", "1/3", "2/3", 0.1475], ["Ge", "2d", "1/3", "2/3", 0.7526]], "relaxed_in": "r²SCAN", "starting_structure": "a calculated one from the Alexandria database"}, "ground_state": {"method": "r²SCAN", "program": "dft", "energy_above_hull_meV_per_atom": 0, "magnetic_order": "none"}, "notes_on_the_results": {"notes": ["In this method it is a semimetal, whose few free carriers depend on how the Fermi level is smeared. Their plasma energy comes out about 1.2 eV (1.0 across c and 1.4 along c), which is too rough to count as a value, and the plasmon gets none either.", "Up to 8 eV, the mean ε₂ of the transitions between bands has local peaks of 22 at 1.6 eV and 19 at 3.5 eV. It is already over 1 at 0.3 eV, the lowest energy that is looked at, so no onset is given.", "At 633 nm, depending on the polarisation, it reflects 48% across c and 43% along c, a contrast of 5 points.", "The absorption of a small sphere of it in water has no strong, clear peak between 0.5 and 5 eV, but rises to 50 μm² per μm³ by 5 eV. The sphere's plasmon needs ε₁ near −3.5 and a small ε₂."]}, "run_times": {"this_property": ["r²SCAN single point with independent-particle optics (6 atoms, 576 k-points, 82 bands, k·p interpolation between the k-points): 24 s on 4 vCPUs (AMD EPYC)."]}}